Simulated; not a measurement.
{"formula": "Ba3Lu4O9", "space_group": "R32", "property": "vacancy", "of": {"defect": "O vacancy", "charge": 0}, "method": {"name": "r²SCAN supercell, relaxed in a fixed cell", "program": "dft", "known_error": "In 25 pure metals the vacancy's energy was 0.3 eV from the measured one on average and up to 1.1 eV off, and O's in twelve oxides 0.8 eV and up to 1.9; no alloy or metallic compound was checked, and of magnetic compounds only two oxides, whose O vacancies were 0.3 and 0.9 eV too high."}, "notes": ["Only the neutral defect was calculated, though in a crystal with a gap a charged one may cost less.", "An element's sites are numbered in the order in which the structure lists them.", "The remaining notes are on the crystal's structure and ground state.", "The gap in r²SCAN is typically 20 to 30% too narrow, by our tests."], "structure": {"cell": {"a": 5.999, "c": 24.889}, "sites": [["Ba", "3a", 0, 0, 0], ["Ba", "6c", 0, 0, 0.4183], ["Lu", "6c", 0, 0, 0.157], ["Lu", "6c", 0, 0, 0.2819], ["O", "9d", 0.5498, 0, 0], ["O", "18f", 0.0121, 0.4611, 0.4436]], "relaxed_in": "r²SCAN", "starting_structure": "a calculated one from the Open Quantum Materials Database"}, "values": {"formation_energy_with_its_atom_put_in_its_element_eV": null, "element_as": null, "change_of_net_moment_muB": null}, "ground_state": {"method": "r²SCAN", "program": "dft", "energy_above_hull_meV_per_atom": 8, "magnetic_order": "none"}, "notes_on_the_results": {"notes": ["Its energy isn't settled. Of the 33 atoms over 5.0 Å away, it moves 5 by more than the 0.5 Å that is allowed. The largest such move is O's 0.71 Å, so the supercell may be too small for it, or the crystal unstable. The crystal itself has a lower form, into which the defect lets it relax. With the atom put back, the supercell of 64 atoms relaxes to 8 meV per atom under the crystal, or 0.54 eV in all. There O has moved furthest, by 0.64 Å, and to within 0.1 Å the space group is R3. In a supercell of 64 atoms that repeats every 10.8 Å, the calculation gave 6.61 eV for the vacancy on O2, against O₂ molecules. The vacancy is set against the supercell relaxed without it, which lies 0.54 eV under the undistorted crystal. A lone vacancy's energy in this crystal may be very different, so nothing here counts as a value. A learned potential (PET-OMat) gave DFT its first guess.", "The remaining notes are on the crystal's structure and ground state.", "The crystal lies 8 meV per atom above another structure of this formula, one from the Materials Project in space group R3."]}, "run_times": {"this_property": ["The learned potential PET-OMat, relaxations of a supercell with a vacancy (63 atoms, 2 defect positions): 42 s on 16 vCPUs (Intel Xeon).", "r²SCAN relaxation in a fixed cell, 5 runs (9 k-points): from 64 s (63 atoms, 7 steps) to 2.1 min (63 atoms, 11 steps) on 16 vCPUs (AMD EPYC), summing to 8.2 min.", "r²SCAN single point, 12 runs: from 28 s (63 atoms, 9 k-points) to 6.2 min (63 atoms, 9 k-points, spin-polarised) on 16 vCPUs (AMD EPYC), summing to 26 min.", "r²SCAN single point, 2 runs (16 atoms): 13 s (36 k-points) and 20 s (108 k-points) on 4 vCPUs (AMD EPYC).", "Together these used 9.4 vCPU-hours.", "Its runs, timed or not, include those on the perfect crystal, but not any shared ones behind its element's energy."]}}